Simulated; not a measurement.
{"formula": "LaAlWO6", "space_group": "P312", "property": "band gap under pressure", "method": {"name": "r²SCAN, from cells of slightly less and more volume with the shape and atoms relaxed, at 0 K", "program": "dft", "known_error": "In our tests of r²SCAN on nine mostly stiff crystals without moments, the gap's dE/d ln V was on average 1.0 eV from the measured one and its dE/dP 7 meV per GPa, though a soft crystal's error per GPa can be many times that."}, "notes": ["The slopes leave out spin–orbit coupling, which can change them.", "The remaining notes are on the crystal's structure and ground state.", "In a wide-gap oxide of Ti, V, Nb, Ta, Mo or W, the gap in r²SCAN is typically 0 to 15% below the measured edge of absorption, by our tests."], "caution": "Some of these results are doubtful; see the notes after them.", "values": {"gap_slope_with_pressure_meV_per_GPa": 1.9, "gap_slope_with_log_volume_eV": -0.28, "least_direct_gap_slope_with_log_volume_eV": -0.28, "hydrostatic_bulk_modulus_GPa": 149}, "structure": {"cell": {"a": 5.065, "c": 5.185}, "sites": [["La", "1a", 0, 0, 0], ["Al", "1d", "1/3", "2/3", 0.5], ["W", "1f", "2/3", "1/3", 0.5], ["O", "6l", 0.002, 0.3804, 0.7057]], "relaxed_in": "r²SCAN", "starting_structure": "a calculated one from the Alexandria database"}, "ground_state": {"method": "r²SCAN", "program": "dft", "energy_above_hull_meV_per_atom": 41, "band_gap_eV": 3.54, "band_gap_with_spin_orbit_eV": 3.47, "magnetic_order": "none"}, "notes_on_the_results": {"notes": ["With 2% less and more volume (steps of 0.02 in ln V), and the shape and atoms relaxed, the pressure changes by +3.08 and −2.86 GPa, which is a bulk modulus of 149 GPa. Each 1% of volume changes a by 0.23% and c by 0.53%.", "The r²SCAN gap changes by +6 meV when squeezed and by −6 meV when stretched, so dE/d ln V is −0.28 eV and dE/dP is 1.9 meV per GPa.", "The gap stays direct, so the least direct gap has nearly the same slope.", "A slope of under 1 eV in the volume is within the method's error, so even its sign is unsure."]}, "run_times": {"this_property": ["r²SCAN relaxation in a fixed cell, 5 runs (9 atoms, 448 k-points): from 7 s (1 step) to 12 s (4 steps) on 16 vCPUs (AMD EPYC), summing to 45 s.", "r²SCAN single point with band energies, 3 runs (9 atoms, 96 k-points, bands at 34 k-points): 8 to 10 s each on 4 vCPUs (AMD EPYC), summing to 27 s.", "Together these used 14 vCPU-minutes."]}}